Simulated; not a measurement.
{"material": "Hf0.5Zr0.5O2 with Sr on 3.12% of the cation sites and compensating vacancies on 1.56% of the O sites, as a (001) film at -2% biaxial strain", "series": ["Hf0.5Zr0.5O2 with 1 Sr on cation sites and 1 anion vacancy, in a cell of 32 formula units, as a (001) film: the strain changes", "Fluorite oxides with 1 Sr on cation sites and 1 anion vacancy, in a cell of 32 formula units, as a (001) film at -2% strain: the host changes", "Hf0.5Zr0.5O2 with 1 X on cation sites and 1 anion vacancy, in a cell of 32 formula units, as a (001) film at -2% strain: the element X changes", "Hf0.5Zr0.5O2 with n Sr on cation sites and n anion vacancies, in a cell of 32 formula units, as a (001) film at -2% strain: the number n changes"], "method": "Plane-wave PAW DFT in our DFT code, with static nuclei, in a neutral periodic cell of 32 formula units, Zr16Hf15SrO63. Structures were searched with the learned potential PET-MAD, which also proposed the steps, and relaxed on r²SCAN+rVV10's forces at the k-point (¼, ¼, ¼). Values in r²SCAN, PBEsol and LDA are each relaxed again in that functional, on its own lattice, and HSE06's are single points on the r²SCAN+rVV10 structures. Energies, gaps and charges are taken on four k-points that include Γ, after a search for lower electronic states, which also tries spin in the main method, and in the others if the gap is narrow. A gap is between the last filled and the first empty level there, a defect's included. The smooth cutoff is centred at 570 eV, or 510 eV in HSE06. The film is a bulk cell with no surfaces, whose plane is held at this strain from the same composition's stress-free polar phase (positive is tensile). It can stretch and shear out of that plane. The polar phase's long axis is a, its polar and spacer layers alternate along b, and its polar axis is c. Space groups are those of the pure oxides. The starting state was tested for a plateau by relaxing its atoms further, towards 0.001 eV/Å, and then its cell if they moved, and any fall of over 0.5 meV per formula unit was kept. The reversed states and any minimum on a route weren't tested so. The cations are in one fixed quasi-random arrangement. Coordinations are Hoppe's effective ones, with their weighted bond lengths. The dopants' and vacancies' sites aren't searched again in the reversed state, so it can differ in energy. Uniform reversal is a climbing elastic band on which the rows of anions along c are held in step, as is the ions' net shift along a and b. The atoms are otherwise free. A barrier is its top over the starting state. That top wasn't tested for a second unstable direction, so a lower way may lie beside it. The polarisation is half the charge that a reversal moves along c, by Berry phases. Those phases, and the images' and the reversed state's energies, are at (¼, ¼, ¼). The steepest slope is the field along c at which the band's own path would run downhill throughout. Nothing is relaxed in a field, so it only estimates the intrinsic coercive field. Real films switch by nuclei and moving walls, at lower fields. The free path holds no atoms, and its barrier depends on the cell's size. It was searched with PET-MAD, on which its way between the saddles rests. The other methods have only the saddle that is highest in the main one.", "known_errors": ["The checks against measurements give mean differences, for r²SCAN+rVV10 unless another method is named. Our marks were set beforehand. A value's is in brackets, and changes between compositions or stresses have to be within 50% of their size, with 80% going the right way.", "The polarisation by the tetragonal route, against spontaneous ones inferred from Y-doped HfO2 films: 12% off on 3 values (mark 20%). This met our marks.", "That polarisation, against √3 times the remanent one of (111) HfO2 films with Ce, Y or Zr: 2.1 times as large on 5 values (mark 20%); the changes are 46% off; 2 of 2 go the right way. This missed our marks. A remanent value counts only the part of a film that is polar and switches.", "The steepest slope of a uniform reversal's energy against its polarisation, on the route where it's least, against the coercive fields along c of (111) HfO2 films with Ce, Y or Zr: 7.7 times as large on 5 values (mark 50%). This missed our marks. Films switch by nuclei and moving walls.", "Barriers have no measured values. Other dopants weren't checked, nor the effects of vacancies or strain.", "VASP's r²SCAN+rVV10 differs by 4% on 22 barriers (of 74 meV per formula unit on average).", "In undoped crystals, on 24 barriers (of 106 meV per formula unit on average), the differences from the RPA are 5% for r²SCAN+rVV10, 7% for r²SCAN, 5% for PBEsol, 9% for LDA and 12% for HSE06.", "The free path is searched twice, the second time harder, and the lower sound one is kept. ", "Our DFT code warns that the Berry phases' mesh is coarse, but 2×2×4 k-points changed 15 polarisations by 0.3% at most.", "Another quasi-random arrangement of the dopants changed 48 uniform barriers by 11% on average, and 37 meV per formula unit at most."], "starting_state": {"r²SCAN+rVV10": {"a_b_c_A": [5.156, 4.945, 5.156], "angles_deg": [89.9, 90.2, 90.0], "volume_per_cation_site_A3": 32.87, "by_element": {"Sr": {"coordination": 6.2, "bond_A": 2.425, "bader_charge_e": 1.58}, "Hf": {"coordination": 6.7, "bond_A": 2.114, "bader_charge_e": 2.72}, "Zr": {"coordination": 6.7, "bond_A": 2.128, "bader_charge_e": 2.68}, "O": {"coordination": 3.4, "bond_A": 2.121, "bader_charge_e": -1.35}}, "mean_anion_shifts_from_fluorite_A": {"tetragonal_along_a": 0.336, "polar_along_c": 0.296, "antipolar_along_c": 0.295}, "mean_stress_in_the_plane_GPa": -9.5}, "gap_eV": {"r²SCAN+rVV10": 4.17, "HSE06": 5.28}}, "uniform_reversal": {"by the tetragonal structure": {"motion": "The threefold oxygens go back through their fluorite sites, and the same layers end polar.", "barrier_meV_per_formula_unit": {"r²SCAN+rVV10": 57.2, "r²SCAN": 57.6, "PBEsol": 52.0, "LDA": 45.4, "HSE06": 51.5}, "polarisation_uC_per_cm2": {"r²SCAN+rVV10": 53.4, "r²SCAN": 52.6, "PBEsol": 53.8, "LDA": 53.9}, "steepest_slope_as_a_field_there_and_back_MV_per_cm": {"r²SCAN+rVV10": [11.3, 6.5], "r²SCAN": [11.1, 6.8], "PBEsol": [10.8, 6.3], "LDA": [9.6, 5.5]}, "reversed_state's_energy_meV_per_formula_unit": {"r²SCAN+rVV10": 36.6, "r²SCAN": 34.6, "PBEsol": 32.1, "LDA": 32.1}, "r²SCAN+rVV10": {"tetragonal_minimum": "yes", "anions'_mean_travel_against_the_cations_A": 0.545, "effective_charge_of_an_anion_over_that_travel_e": -2.04, "images": {"charge_switched_uC_per_cm2": [0.0, 6.8, 13.9, 22.3, 32.6, 41.4, 52.5, 64.6, 74.5, 83.0, 92.5, 100.1, 106.8], "energy_meV_per_formula_unit": [0.0, 7.1, 23.0, 39.0, 46.0, 42.3, 36.5, 43.2, 53.1, 57.0, 51.3, 41.4, 36.6], "largest_force_left_eV_per_A": 0.03}}, "top": {"r²SCAN+rVV10": {"a_b_c_A": [5.156, 4.945, 5.156], "angles_deg": [91.0, 90.3, 90.0], "volume_per_cation_site_A3": 32.86, "by_element": {"Sr": {"coordination": 6.8, "bond_A": 2.392, "bader_charge_e": 1.58}, "Hf": {"coordination": 6.5, "bond_A": 2.109, "bader_charge_e": 2.73}, "Zr": {"coordination": 6.6, "bond_A": 2.132, "bader_charge_e": 2.69}, "O": {"coordination": 3.3, "bond_A": 2.125, "bader_charge_e": -1.36}}, "mean_anion_shifts_from_fluorite_A": {"tetragonal_along_a": 0.271, "polar_along_c": -0.12, "antipolar_along_c": -0.096}, "mean_stress_in_the_plane_GPa": -10.2}, "gap_eV": {"r²SCAN+rVV10": 4.29, "HSE06": 5.42}}}, "with the layers changing roles": {"motion": "The spacer layers turn polar as the polar ones turn into spacers. Halfway is the Pbcn structure, or the tetragonal one where the antipolar shift vanishes.", "barrier_meV_per_formula_unit": {"r²SCAN+rVV10": 66.2, "r²SCAN": 64.8, "PBEsol": 60.7, "LDA": 57.1, "HSE06": 60.3}, "polarisation_uC_per_cm2": {"r²SCAN+rVV10": 55.3, "r²SCAN": 53.7, "PBEsol": 55.5, "LDA": 56.7}, "steepest_slope_as_a_field_there_and_back_MV_per_cm": {"r²SCAN+rVV10": [12.1, 10.5], "r²SCAN": [11.9, 10.5], "PBEsol": [11.1, 9.9], "LDA": [10.4, 9.0]}, "reversed_state's_energy_meV_per_formula_unit": {"r²SCAN+rVV10": 28.0, "r²SCAN": 26.3, "PBEsol": 26.2, "LDA": 28.0}, "antipolar_shift_near_halfway_A": {"r²SCAN+rVV10": 0.02, "r²SCAN": 0.02, "PBEsol": 0.01, "LDA": 0.01}, "r²SCAN+rVV10": {"anions'_mean_travel_against_the_cations_A": 0.565, "effective_charge_of_an_anion_over_that_travel_e": -2.04, "images": {"charge_switched_uC_per_cm2": [0.0, 8.2, 16.6, 25.9, 35.4, 45.4, 55.5, 65.8, 74.7, 82.2, 93.5, 102.2, 110.5], "energy_meV_per_formula_unit": [0.0, 9.9, 30.3, 47.4, 52.8, 49.3, 45.7, 51.9, 61.8, 66.0, 56.1, 37.8, 28.0], "largest_force_left_eV_per_A": 0.03}}, "top": {"r²SCAN+rVV10": {"a_b_c_A": [5.156, 4.945, 5.158], "angles_deg": [90.3, 89.6, 90.0], "volume_per_cation_site_A3": 32.88, "by_element": {"Sr": {"coordination": 6.8, "bond_A": 2.401, "bader_charge_e": 1.58}, "Hf": {"coordination": 6.5, "bond_A": 2.11, "bader_charge_e": 2.73}, "Zr": {"coordination": 6.5, "bond_A": 2.126, "bader_charge_e": 2.69}, "O": {"coordination": 3.3, "bond_A": 2.121, "bader_charge_e": -1.36}}, "mean_anion_shifts_from_fluorite_A": {"tetragonal_along_a": 0.272, "polar_along_c": -0.114, "antipolar_along_c": 0.113}, "mean_stress_in_the_plane_GPa": -10.4}, "gap_eV": {"r²SCAN+rVV10": 4.26, "HSE06": 5.38}}}, "across the cation planes": {"motion": "The threefold oxygens go on through a plane of cations, by the Pbcm structure. That moves charge the opposite way to the other two routes.", "barrier_meV_per_formula_unit": {"r²SCAN+rVV10": 129.4, "r²SCAN": 139.2, "PBEsol": 128.5, "LDA": 128.0, "HSE06": 151.0}, "polarisation_uC_per_cm2": {"r²SCAN+rVV10": 63.6, "r²SCAN": 64.6, "PBEsol": 63.9, "LDA": 64.7}, "steepest_slope_as_a_field_there_and_back_MV_per_cm": {"r²SCAN+rVV10": [18.2, 19.7], "r²SCAN": [18.8, 20.1], "PBEsol": [19.2, 20.5], "LDA": [19.4, 21.9]}, "reversed_state's_energy_meV_per_formula_unit": {"r²SCAN+rVV10": 0.7, "r²SCAN": 0.7, "PBEsol": 0.6, "LDA": 0.5}, "r²SCAN+rVV10": {"anions'_mean_travel_against_the_cations_A": 0.674, "effective_charge_of_an_anion_over_that_travel_e": -1.97, "images": {"charge_switched_uC_per_cm2": [0.0, 7.8, 20.0, 33.7, 51.5, 72.1, 88.0, 101.6, 111.8, 120.4, 127.2], "energy_meV_per_formula_unit": [0.0, 8.9, 45.6, 93.9, 121.9, 129.4, 115.4, 75.2, 34.2, 8.0, 0.7], "largest_force_left_eV_per_A": 0.07}}, "top": {"r²SCAN+rVV10": {"a_b_c_A": [5.156, 4.945, 5.12], "angles_deg": [89.6, 89.8, 90.0], "volume_per_cation_site_A3": 32.64, "by_element": {"Sr": {"coordination": 6.1, "bond_A": 2.443, "bader_charge_e": 1.58}, "Hf": {"coordination": 6.4, "bond_A": 2.112, "bader_charge_e": 2.71}, "Zr": {"coordination": 6.2, "bond_A": 2.118, "bader_charge_e": 2.67}, "O": {"coordination": 3.1, "bond_A": 2.109, "bader_charge_e": -1.35}}, "mean_anion_shifts_from_fluorite_A": {"tetragonal_along_a": 0.373, "polar_along_c": 0.672, "antipolar_along_c": 0.667}, "mean_stress_in_the_plane_GPa": -5.6}, "gap_eV": {"r²SCAN+rVV10": 3.87, "HSE06": 4.97}}}}, "easiest_uniform_route": {"r²SCAN+rVV10": "by the tetragonal structure", "r²SCAN": "by the tetragonal structure", "PBEsol": "by the tetragonal structure", "LDA": "by the tetragonal structure", "HSE06": "by the tetragonal structure"}, "lowest_free_path_found": {"search": "PET-MAD relaxed 14 paths, towards 3 reversed states. The one that was kept, by its r²SCAN+rVV10 top, began as the route across the cation planes, taken by single rows of oxygen. It has 8 high summits in PET-MAD, of which r²SCAN+rVV10 refined 2.", "barrier_meV_per_formula_unit": {"r²SCAN+rVV10": 29.1, "r²SCAN": 29.4, "PBEsol": 27.6, "LDA": 30.1, "HSE06": 31.3}, "PET-MAD": {"deepest_well_on_the_way_under_both_polar_states_meV_per_formula_unit": 27}, "r²SCAN+rVV10": {"barrier_eV_per_cell": 0.93, "barrier_over_the_lowest_uniform_one": 0.51, "rows_of_oxygen_at_the_top": {"under a fifth of the way": 7, "on their way": 1, "over four fifths of the way": 0}}, "top": {"r²SCAN+rVV10": {"a_b_c_A": [5.156, 4.945, 5.168], "angles_deg": [88.7, 90.0, 90.0], "volume_per_cation_site_A3": 32.94, "by_element": {"Sr": {"coordination": 6.2, "bond_A": 2.429, "bader_charge_e": 1.59}, "Hf": {"coordination": 6.6, "bond_A": 2.11, "bader_charge_e": 2.72}, "Zr": {"coordination": 6.6, "bond_A": 2.125, "bader_charge_e": 2.68}, "O": {"coordination": 3.3, "bond_A": 2.117, "bader_charge_e": -1.35}}, "mean_anion_shifts_from_fluorite_A": {"tetragonal_along_a": 0.336, "polar_along_c": 0.367, "antipolar_along_c": 0.373}, "mean_stress_in_the_plane_GPa": -8.7}, "gap_eV": {"r²SCAN+rVV10": 4.22, "HSE06": 5.34}}}, "changes": {"from": "Hf0.5Zr0.5O2 with Sr on 3.12% of the cation sites and compensating vacancies on 1.56% of the O sites, as a (001) film at 0% biaxial strain", "the barrier to uniform reversal by the tetragonal structure, in meV per formula unit": {"r²SCAN+rVV10": -1.4, "r²SCAN": 0.1, "PBEsol": -3.0, "LDA": -6.9, "HSE06": -2.9, "methods_agree_on_the_sign": "too close to tell"}, "the barrier to uniform reversal with the layers changing roles, in meV per formula unit": {"r²SCAN+rVV10": 6.9, "PBEsol": 4.7, "LDA": 1.0, "HSE06": 5.8, "methods_agree_on_the_sign": "too close to tell among these, but there is no value in r²SCAN", "note": "The other case's record lists a doubt on this."}, "the barrier to uniform reversal across the cation planes, in meV per formula unit": {"r²SCAN+rVV10": -18.6, "r²SCAN": -20.6, "PBEsol": -21.3, "LDA": -19.1, "HSE06": -25.4, "methods_agree_on_the_sign": "yes"}, "the barrier on the lowest free path found, in meV per formula unit": {"r²SCAN+rVV10": -6.8, "r²SCAN": -6.1, "PBEsol": -4.4, "LDA": -5.0, "HSE06": -5.8, "methods_agree_on_the_sign": "yes"}, "the polarisation that reverses by the tetragonal structure, in μC/cm²": {"r²SCAN+rVV10": 4.9, "r²SCAN": 5.8, "PBEsol": 4.6, "LDA": 3.0, "methods_agree_on_the_sign": "yes"}, "the polarisation that reverses across the cation planes, in μC/cm²": {"r²SCAN+rVV10": -1.5, "r²SCAN": -1.8, "PBEsol": -1.2, "LDA": -0.3, "methods_agree_on_the_sign": "too close to tell"}}, "r²SCAN+rVV10_structure_at_the_top_by_the_tetragonal_structure": {"cell_A": [[10.313, 0.0, 0.0], [0.0, 9.89, 0.0], [-0.056, -0.188, 10.31]], "fractional_positions": {"Sr": "0.9900 0.9940 0.0165", "Hf": "0.9994 0.0061 0.5275; 0.0096 0.2488 0.7742; 0.9942 0.4968 0.5182; 0.0045 0.7512 0.2815; 0.2418 0.2487 0.5262; 0.2438 0.7510 0.5279; 0.5047 0.2464 0.2787; 0.5109 0.2542 0.7776; 0.4891 0.5103 0.0335; 0.4929 0.5079 0.5282; 0.5104 0.7455 0.2850; 0.7446 0.0165 0.7649; 0.7372 0.2410 0.0281; 0.7433 0.2498 0.5218; 0.7375 0.7425 0.0393", "Zr": "0.0068 0.2398 0.2711; 0.9917 0.5081 0.0278; 0.0196 0.7354 0.7640; 0.2507 0.9996 0.2713; 0.2605 0.0102 0.7786; 0.2384 0.2469 0.0265; 0.2555 0.5071 0.2793; 0.2652 0.5082 0.7822; 0.2373 0.7462 0.0324; 0.4914 0.0090 0.0300; 0.4895 0.0069 0.5253; 0.5180 0.7499 0.7799; 0.7531 0.0045 0.2771; 0.7568 0.5011 0.2764; 0.7614 0.5068 0.7759; 0.7534 0.7539 0.5307", "O": "0.1434 0.1223 0.1512; 0.1040 0.1170 0.3968; 0.1462 0.1130 0.6402; 0.1175 0.1252 0.8831; 0.0796 0.3578 0.1233; 0.1596 0.3653 0.3807; 0.0852 0.3553 0.6226; 0.1679 0.3642 0.8743; 0.1382 0.6112 0.1494; 0.1059 0.6208 0.4011; 0.1484 0.6159 0.6500; 0.1148 0.6158 0.9001; 0.1073 0.8576 0.1547; 0.1563 0.8687 0.3919; 0.0960 0.8601 0.6286; 0.1530 0.8633 0.8785; 0.3889 0.1426 0.1503; 0.3550 0.1372 0.3994; 0.3931 0.1424 0.6507; 0.3623 0.1427 0.9010; 0.3323 0.4020 0.1220; 0.4125 0.3953 0.3764; 0.3372 0.3980 0.6240; 0.4209 0.4014 0.8760; 0.3889 0.6452 0.1520; 0.3580 0.6391 0.3997; 0.4008 0.6432 0.6493; 0.3645 0.6449 0.9013; 0.3394 0.9009 0.1160; 0.4072 0.8919 0.3748; 0.3442 0.8947 0.6255; 0.4210 0.8994 0.8707; 0.6356 0.1121 0.1479; 0.6041 0.1173 0.3965; 0.6399 0.1298 0.6435; 0.6047 0.1191 0.8951; 0.5814 0.3565 0.1260; 0.6603 0.3590 0.3776; 0.5904 0.3728 0.6330; 0.6720 0.3593 0.8749; 0.6355 0.6126 0.1556; 0.6088 0.6165 0.4041; 0.6508 0.6287 0.6530; 0.6137 0.6186 0.9059; 0.5870 0.8589 0.1350; 0.6555 0.8642 0.3912; 0.6027 0.8804 0.6436; 0.6899 0.8713 0.8925; 0.8726 0.1448 0.1582; 0.8569 0.1270 0.4052; 0.8915 0.1324 0.6468; 0.8535 0.1392 0.8880; 0.8284 0.4010 0.1101; 0.9084 0.3854 0.3716; 0.8375 0.3923 0.6208; 0.9219 0.4080 0.8631; 0.8904 0.6326 0.1567; 0.8552 0.6280 0.4044; 0.9007 0.6261 0.6463; 0.8682 0.6649 0.9012; 0.8409 0.8750 0.1492; 0.9021 0.8784 0.4004; 0.8580 0.8783 0.6659"}}, "run_times": ["tighter r²SCAN+rVV10 relaxations of the phases in our DFT code, 6 runs (95 atoms): 49 to 79 s each on 8 vCPUs (AMD EPYC 9755, Intel Xeon).", "one route's r²SCAN+rVV10 relaxations and elastic bands in our DFT code, with starts and steps from PET-MAD, 3 runs (95 atoms): 786 to 1,104 s each on 8 vCPUs (AMD EPYC 9755).", "a search for paths with PET-MAD, and its r²SCAN+rVV10 saddles in our DFT code, 2 runs (95 atoms): 1,148 to 1,796 s each on 16 vCPUs (AMD EPYC 9755).", "r²SCAN+rVV10 single points in our DFT code, with a search for lower electronic states and Bader charges (95 atoms): 2,029 s on 8 vCPUs (AMD EPYC 9755).", "the phases, bands and saddle relaxed again in r²SCAN, in our DFT code, with steps from PET-MAD (95 atoms): 2,599 s on 8 vCPUs (AMD EPYC 9755).", "tighter r²SCAN relaxations of the phases in our DFT code (95 atoms): 310 s on 8 vCPUs (AMD EPYC 9755).", "r²SCAN single points in our DFT code, with a search for lower electronic states (95 atoms): 946 s on 8 vCPUs (AMD EPYC 9755).", "the phases, bands and saddle relaxed again in PBEsol, in our DFT code, with steps from PET-MAD (95 atoms): 1,655 s on 8 vCPUs (AMD EPYC 9755).", "tighter PBEsol relaxations of the phases in our DFT code (95 atoms): 193 s on 8 vCPUs (AMD EPYC 9755).", "PBEsol single points in our DFT code, with a search for lower electronic states (95 atoms): 190 s on 8 vCPUs (AMD EPYC 9755).", "the phases, bands and saddle relaxed again in LDA, in our DFT code, with steps from PET-MAD (95 atoms): 2,155 s on 8 vCPUs (AMD EPYC 9755).", "tighter LDA relaxations of the phases in our DFT code (95 atoms): 171 s on 8 vCPUs (AMD EPYC 9755).", "LDA single points in our DFT code, with a search for lower electronic states (95 atoms): 209 s on 8 vCPUs (AMD EPYC 9755).", "HSE06 single points in our DFT code, with a search for lower electronic states (95 atoms): 72 s on one H100.", "r²SCAN+rVV10 single points in our DFT code, with a search for lower electronic states and Berry phases (95 atoms): 2,304 s on 8 vCPUs (AMD EPYC 9755).", "r²SCAN single points in our DFT code, with a search for lower electronic states and Berry phases (95 atoms): 2,348 s on 8 vCPUs (AMD EPYC 9755).", "PBEsol single points in our DFT code, with a search for lower electronic states and Berry phases (95 atoms): 573 s on 8 vCPUs (AMD EPYC 9755).", "LDA single points in our DFT code, with a search for lower electronic states and Berry phases (95 atoms): 618 s on 8 vCPUs (AMD EPYC 9755)."]}